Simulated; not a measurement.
{"title": "N₂H₄(g) → NH₂* + NH₂*, at two bonded surface atoms (bare In and bare N) on InN(10-10)", "sort": "dissociative adsorption", "process": "epitaxy on InN from the vapour, or its doping, pretreatment or contamination", "equation": "N₂H₄(g) → NH₂* + NH₂*", "surface": "InN(10-10): the unreconstructed m-plane. It is clean. The site is two bonded surface atoms (In and N), which are bare. In the equation, * marks a group on the surface.", "molecules": ["hydrazine"], "series": [{"series": "dissociative adsorption, as the crystal changes (reaction: N₂H₄(g) → NH₂* + NH₂*; face: (10-10); cover of the other sites: none; site: two bonded surface atoms)", "what_changes": "the crystal", "here": "InN, at two bonded surface atoms (bare In and bare N)"}, {"series": "dissociative adsorption, as the reaction changes (crystal: InN; face: (10-10); cover of the other sites: none; at two bonded surface atoms (bare In and bare N))", "what_changes": "the reaction", "here": "N₂H₄(g) → NH₂* + NH₂*"}, {"series": "dissociative adsorption, as the face changes (reaction: N₂H₄(g) → NH₂* + NH₂*; crystal: InN; cover of the other sites: none)", "what_changes": "the face", "here": "(10-10), at two bonded surface atoms (bare In and bare N)"}, {"series": "dissociative adsorption, as the site changes (reaction: N₂H₄(g) → NH₂* + NH₂*; crystal: InN; face: (10-10); cover of the other sites: none)", "what_changes": "the site", "here": "at two bonded surface atoms (bare In and bare N)"}], "method": {"slab": "The slab has 6 atomic layers, and was built at the bulk's r²SCAN+rVV10 lattice constants. Its lowest two layers are held, as is the underside's ending of H. The top's reconstruction and cover were chosen, and weren't tested against others. For this record DFT relaxed all but the 48 held atoms of the slab's 112 (In₄₈N₄₈H₁₆), in a periodic cell of 14.15 by 11.41 Å at 90° (1.61 nm²) that is 25 Å high.", "dft": "Plane-wave PAW DFT in our DFT code, with a cutoff of 510 eV (around which the plane waves fade out), a 2×2 mesh of k-points shifted from Γ by 0.5 and 0.5 of a step, Gaussian smearing of 0.02 eV and a dipole correction. Each gas is one molecule in a box, at the same cutoff. Structures were converged on r²SCAN+rVV10's own forces, to 0.03 eV/Å unless a doubt says otherwise, by our optimiser, in which a learned potential only chooses the next point. Each energy is then a single point with a search for lower electronic states, magnetic ones included. The values in HSE06-D3(BJ), rev-vdW-DF2 and RPBE are such single points on r²SCAN+rVV10's structures, and not those methods' own minima or saddles. RPBE has no dispersion term, so can put a state that dispersion binds, as it does a large adsorbed molecule, far too high.", "search": "Paths were searched with the potential PET-MAD (PET-MAD-S 1.6, learned from r²SCAN without spin), with D3(BJ) added. From 2 choices of reacting atoms it relaxed 102 poses with the bonds half made, tried to climb from 14 of them to saddles, and drove the bonds from 26 other starts, and found 1 path. The choices were of these sorts: NH₂ goes to the In atom and NH₂ to the N atom; NH₂ goes to the N atom and NH₂ to the In atom. 2 of the lowest paths were then tried in DFT. The record gives one that runs downhill from the gas if there is one, and otherwise the lowest, preferring those without side reactions. Each saddle has a negative curvature in DFT, and was followed down on both sides. A lower path, or another reaction altogether, may exist. Any barrier between the gas and the path's start wasn't searched for in DFT.", "zero_point_terms": "They are harmonic, from the vibrations of 12 atoms at and around the reacting bonds, with all the others held. Each is for r²SCAN+rVV10's own states, and needn't suit a method whose value is between others.", "warnings": "The optimiser's points go through the program's interface for dynamics, which can warn of a trajectory's energy whenever the search jumps to an unrelated structure. A real change of electronic state at a given structure shows against its single point, and is then listed as a doubt."}, "known_errors": ["This sort of step missed our check against measurements. Against 3 measured activation energies of hydrides' and HCl's sticking on Si(001) and Ge(001), with zero-point terms added and the lowest of our mechanisms for each, r²SCAN+rVV10 was off by 0.33 eV on average (98% of their mean size), and too low in each. On the same structures the error was 0.26 eV (77%) in HSE06-D3(BJ), 0.21 eV (62%) in rev-vdW-DF2, 0.19 eV (57%) in RPBE. An apparent activation energy of sticking is only a rough measure of the saddle's energy from the gas.", "In 94 random steps of this kind, a second search with two to four times the tries found a path more than 0.1 eV lower, or one with no barrier, in 6, where barriers averaged 1.0 eV. Six slower ones hadn't ended, and neither search can find a mechanism that wasn't among its routes.", "On our structures, mostly of non-metals, VASP's single points repeated 133 of r²SCAN+rVV10's barriers to 0.008 eV on average (1% of their mean size), and 159 reaction energies to 0.012 eV (1%). A finer k-mesh moved such values by under 0.01 eV on average (under 1%), and by 0.17 eV at most.", "Energies are electronic ones, extrapolated to no smearing, with no zero-point, thermal or entropy terms and no spin–orbit coupling. They hold for this slab and coverage, and the slab's size wasn't varied for this case."], "reacting_bonds": {"site_and_mechanism": "NH₂ goes to the In atom and NH₂ to the N atom", "bonds_to_form": ["N113–In2", "N114–N6"], "bonds_to_break": ["N113–N114"]}, "outcome": "One saddle was found on the path.", "values": [{"quantity": "barrier", "definition": "The energy of the saddle less that of the path's start.", "eV": {"r²SCAN+rVV10": 1.88, "HSE06-D3(BJ)": 2.28, "rev-vdW-DF2": 1.8, "RPBE": 1.75}, "agreement": "The slab's 3 methods with dispersion span 0.48 eV, or 26% of r²SCAN+rVV10's value.", "zero_point_term_to_add_eV": {"r²SCAN+rVV10": -0.13}}, {"quantity": "saddle's energy from the gas", "definition": "The energy of the saddle less that of the reactants apart. It's negative where the saddle lies below the gas's level.", "eV": {"r²SCAN+rVV10": -0.04, "HSE06-D3(BJ)": 0.46, "rev-vdW-DF2": 0.06, "RPBE": 0.72}, "agreement": "The slab's 3 methods with dispersion disagree on the sign, and span 0.50 eV. RPBE, without dispersion, has the opposite sign to r²SCAN+rVV10.", "zero_point_term_to_add_eV": {"r²SCAN+rVV10": -0.07}}, {"quantity": "reverse barrier", "definition": "The energy of the saddle less that of the path's end.", "eV": {"r²SCAN+rVV10": 2.16, "HSE06-D3(BJ)": 2.53, "rev-vdW-DF2": 2.05, "RPBE": 2.11}, "agreement": "The slab's 3 methods with dispersion span 0.48 eV, or 22% of r²SCAN+rVV10's value.", "zero_point_term_to_add_eV": {"r²SCAN+rVV10": -0.08}}, {"quantity": "adsorption energy", "definition": "The energy of the path's start less that of the reactants apart. It's negative where the gas binds, before it reacts. Only places near the reacting sites were searched.", "eV": {"r²SCAN+rVV10": -1.92, "HSE06-D3(BJ)": -1.81, "rev-vdW-DF2": -1.74, "RPBE": -1.03}, "agreement": "The slab's 3 methods with dispersion agree on the sign, and span 0.18 eV, or 9% of r²SCAN+rVV10's value. RPBE, without dispersion, has the same sign as r²SCAN+rVV10.", "zero_point_term_to_add_eV": {"r²SCAN+rVV10": 0.06}}, {"quantity": "reaction energy", "definition": "The energy of the path's end less that of the reactants apart. It's negative where the step releases energy. The product is the minimum in which this path ends, and may not be the lowest.", "eV": {"r²SCAN+rVV10": -2.2, "HSE06-D3(BJ)": -2.06, "rev-vdW-DF2": -1.99, "RPBE": -1.39}, "agreement": "The slab's 3 methods with dispersion agree on the sign, and span 0.21 eV, or 10% of r²SCAN+rVV10's value. RPBE, without dispersion, has the same sign as r²SCAN+rVV10.", "zero_point_term_to_add_eV": {"r²SCAN+rVV10": 0.01}}, {"quantity": "reaction energy to the lowest product found", "definition": "The same equation's energy, to the lowest product of a separate search over sites and conformers, which a learned potential proposed and DFT relaxed. No path to that product was calculated. This case's series take this value. Its route or site, before it relaxed: NH₂ goes to the In atom and NH₂ to the N atom. In it In2 is bonded to N22, N23, N6 and N113; N6 is bonded to N114, In27, In26 and In2; N113 is bonded to H117, H118, In2 and In1; N114 is bonded to H116, H115 and N6.", "eV": {"r²SCAN+rVV10": -2.52, "HSE06-D3(BJ)": -2.35, "rev-vdW-DF2": -2.32, "RPBE": -1.71}, "agreement": "The slab's 3 methods with dispersion agree on the sign, and span 0.20 eV, or 8% of r²SCAN+rVV10's value. RPBE, without dispersion, has the same sign as r²SCAN+rVV10."}], "rate_constants": {"about": "log₁₀ of rates in s⁻¹ over one saddle at one site, by harmonic transition-state theory. Each takes its method's energies, and r²SCAN+rVV10's quantum vibrations of the atoms that the zero-point terms cover, with those under 50 cm⁻¹ raised to that. The spread is that of the methods with dispersion. It isn't the whole error, since tunnelling, other paths, anharmonic motion and the other atoms' entropy are left out. None is given where a barrier is too low for the theory, or from a molecule that the method binds by under 3kT. They haven't been checked against measurements, and aren't rates of growth or etching.", "tables": [{"of": "From the gas over the saddle. It's for a free site and an ideal gas at 1 Torr, and holds while adsorbed molecules mostly desorb again. None is given where they would mostly fill the site.", "rates": [{"celsius": 550, "log10_per_second": {"r²SCAN+rVV10": 2.1, "HSE06-D3(BJ)": -1.0, "rev-vdW-DF2": 1.5, "RPBE": -2.6}, "spread_in_decades": 3.1}, {"celsius": 700, "log10_per_second": {"r²SCAN+rVV10": 2.1, "HSE06-D3(BJ)": -0.5, "rev-vdW-DF2": 1.6, "RPBE": -1.8}, "spread_in_decades": 2.6}]}, {"of": "From the path's start over the saddle. The molecule can desorb instead, so this doesn't rank gases by how readily they react.", "rates": [{"celsius": 400, "log10_per_second": {"r²SCAN+rVV10": 0.3, "HSE06-D3(BJ)": -2.7, "rev-vdW-DF2": 0.9, "RPBE": 1.3}, "spread_in_decades": 3.6}, {"celsius": 550, "log10_per_second": {"r²SCAN+rVV10": 2.8, "HSE06-D3(BJ)": 0.4, "rev-vdW-DF2": 3.3, "RPBE": 3.6}, "spread_in_decades": 2.9}, {"celsius": 700, "log10_per_second": {"r²SCAN+rVV10": 4.6, "HSE06-D3(BJ)": 2.5, "rev-vdW-DF2": 5.0, "RPBE": 5.3}, "spread_in_decades": 2.5}]}, {"of": "Backwards from the path's end over the saddle.", "rates": [{"celsius": 400, "log10_per_second": {"r²SCAN+rVV10": -2.8, "HSE06-D3(BJ)": -5.6, "rev-vdW-DF2": -2.0, "RPBE": -2.4}, "spread_in_decades": 3.6}, {"celsius": 550, "log10_per_second": {"r²SCAN+rVV10": 0.1, "HSE06-D3(BJ)": -2.2, "rev-vdW-DF2": 0.8, "RPBE": 0.4}, "spread_in_decades": 3.0}, {"celsius": 700, "log10_per_second": {"r²SCAN+rVV10": 2.1, "HSE06-D3(BJ)": 0.2, "rev-vdW-DF2": 2.7, "RPBE": 2.4}, "spread_in_decades": 2.5}]}]}, "notes": ["The first path began above the adsorbed complex, and had its top at +1.47 eV from the reactants apart in r²SCAN+rVV10. So the potential also drove the step's bonds from that complex, and DFT tried the lowest of those paths. This record gives the second path. The first's last energy is -2.19 eV."], "states": {"about": "All of these are r²SCAN+rVV10's, unless a key names another method. An atom's number is its place in the cell, and a bonded neighbour is any atom within about 1.3 times the sum of the covalent radii, which at a saddle can be a mere contact. Energies count from the surface before the step, with any arriving gas far away. An imaginary wavenumber is from DFT's curvature along a direction that the optimiser's model gave, so its size is a lower limit. Stiff vibrations are the harmonic ones above 1300 cm⁻¹, of the atoms around the reacting bonds alone. A slab's gap and edges are those of the whole thin slab at its k-points, surface states and underside included, so they aren't the material's own. Those points omit Γ, so they can overstate even the slab's gap, and serve only to compare states. Where a molecule has no bound empty level, its LUMO is a state of its box. The dipole is the whole cell's, and is positive where its positive end is on top.", "in_order": [{"state": "the surface before the step", "is": "a minimum", "bonded_neighbours_Å": {"In2": "N6 2.04, N23 2.12, N22 2.12", "N6": "In2 2.04, In27 2.10, In26 2.11"}, "bader_charges_e": {"In2": 1.42, "N6": -1.45}, "gap_eV": {"r²SCAN+rVV10": 1.18, "HSE06-D3(BJ)": 1.8}, "band_edges_from_the_vacuum_eV": {"r²SCAN+rVV10": {"highest_filled": -5.43, "lowest_empty": -4.24}, "HSE06-D3(BJ)": {"highest_filled": -5.75, "lowest_empty": -3.95}}, "dipole_e_Å": 0.51}, {"state": "the arriving gas", "is": "a molecule of N₂H₄", "lengths_Å": {"N113–N114": 1.43}, "stiff_vibrations_per_cm": [1306, 1338, 1673, 1688, 3439, 3452, 3548, 3554], "bonded_neighbours_Å": {"N113": "H117 1.01, H118 1.02, N114 1.43", "N114": "H115 1.01, H116 1.02, N113 1.43"}, "bader_charges_e": {"N113": -0.69, "N114": -0.69}, "homo_lumo_gap_eV": {"r²SCAN+rVV10": 5.76, "HSE06-D3(BJ)": 6.3}}, {"state": "the path's start", "is": "a minimum", "energy_eV": -1.92, "lengths_Å": {"N113–In2": 3.3, "N114–N6": 3.9, "N113–N114": 1.47}, "stiff_vibrations_per_cm": [1445, 1654, 1665, 2788, 2828, 3494, 3519], "bonded_neighbours_Å": {"In2": "N6 2.07, N23 2.14, N22 2.16, N114 2.43", "N6": "In2 2.07, In26 2.10, In27 2.10", "N113": "H117 1.01, H118 1.05, N114 1.47, In3 2.43", "N114": "H116 1.02, H115 1.05, N113 1.47, In2 2.43"}, "bader_charges_e": {"In2": 1.51, "N6": -1.48, "N113": -0.8, "N114": -0.8, "sum over the atoms from the gas": 0.11}, "gap_eV": {"r²SCAN+rVV10": 1.12, "HSE06-D3(BJ)": 1.74}, "dipole_e_Å": 1.19, "other_bonds_since_the_reactants": "In2–N114 and In3–N113 formed"}, {"state": "the saddle", "is": "a saddle", "energy_eV": -0.04, "lengths_Å": {"N113–In2": 3.56, "N114–N6": 2.19, "N113–N114": 2.24}, "angles_deg": {"N114–N113–In2": 37, "N113–N114–N6": 145}, "imaginary_wavenumber_per_cm": 348, "stiff_vibrations_per_cm": [1519, 1546, 3288, 3475, 3493, 3588], "bonded_neighbours_Å": {"In2": "N23 2.10, N22 2.11, N6 2.12, N114 2.22", "N6": "In2 2.12, In26 2.13, In27 2.14", "N113": "H117 1.01, H118 1.02, In3 2.17", "N114": "H115 1.02, H116 1.03, In2 2.22"}, "bader_charges_e": {"In2": 1.57, "N6": -1.29, "N113": -1.07, "N114": -0.85, "sum over the atoms from the gas": -0.33}, "gap_eV": {"r²SCAN+rVV10": 1.11, "HSE06-D3(BJ)": 1.74}, "dipole_e_Å": 0.93, "other_bonds_since_the_reactants": "In2–N114 and In3–N113 formed"}, {"state": "the path's end", "is": "a minimum", "energy_eV": -2.2, "lengths_Å": {"N113–In2": 2.22, "N114–N6": 1.48, "N113–N114": 3.27}, "stiff_vibrations_per_cm": [1527, 1624, 3367, 3451, 3463, 3548], "bonded_neighbours_Å": {"In2": "N23 2.13, N22 2.17, N6 2.18, N113 2.22", "N6": "N114 1.48, In26 2.18, In2 2.18, In27 2.20", "N113": "H117 1.02, H118 1.02, In2 2.22, In3 2.31", "N114": "H115 1.02, H116 1.02, N6 1.48"}, "bader_charges_e": {"In2": 1.59, "N6": -1.03, "N113": -1.24, "N114": -0.72, "sum over the atoms from the gas": -0.53}, "gap_eV": {"r²SCAN+rVV10": 1.09, "HSE06-D3(BJ)": 1.73}, "dipole_e_Å": 0.8, "other_bonds_since_the_reactants": "In3–N113 formed"}]}, "structures": {"about": "Positions in Å of the reacting groups and the atoms that hold them, with the vacuum along +z. The slab is periodic in its plane, so two bonded atoms may be printed a cell apart. The minima and saddles are r²SCAN+rVV10's.", "the path's start": "In2 5.39 2.93 14.68; In3 8.76 2.93 14.68; N6 5.33 4.98 14.86; N22 3.57 2.13 13.83; N23 7.08 2.11 13.64; In26 3.58 5.65 13.90; In27 7.08 5.65 13.89; N113 7.82 1.58 16.46; N114 6.34 1.57 16.46; H115 6.00 0.63 16.13; H116 6.02 1.71 17.41; H117 8.14 1.71 17.41; H118 8.16 0.63 16.12", "the saddle": "In2 5.36 2.89 14.51; In3 8.81 2.89 14.82; N6 5.35 5.00 14.73; N22 3.53 2.12 13.80; N23 7.13 2.11 13.70; In26 3.50 5.68 13.91; In27 7.14 5.67 13.77; N113 8.05 2.50 16.81; N114 6.31 3.81 16.30; H115 5.87 4.12 17.17; H116 7.10 4.43 16.10; H117 8.50 2.88 17.64; H118 7.65 1.59 17.04", "the path's end": "In2 5.47 2.78 14.80; In3 8.68 2.92 14.82; N6 5.31 4.96 14.81; N22 3.62 2.17 13.87; N23 7.09 2.11 13.59; In26 3.52 5.67 13.80; In27 7.14 5.64 13.79; N113 7.02 2.55 16.38; N114 5.35 5.36 16.23; H115 4.41 5.56 16.54; H116 5.88 6.23 16.33; H117 6.95 3.25 17.11; H118 7.02 1.63 16.82"}, "run_times": ["relaxations with the learned potential PET-MAD and D3(BJ) (112 atoms): 45 s on 8 vCPUs (AMD EPYC).", "search for the step's paths with the learned potential PET-MAD and D3(BJ) (118 atoms): 7,266 s on 16 vCPUs (AMD EPYC).", "r²SCAN+rVV10 relaxation in our DFT code, with the learned potential PET-MAD choosing the steps, 5 runs (112 to 118 atoms): 50 to 162 s each on 16 vCPUs (AMD EPYC, Intel Xeon).", "r²SCAN+rVV10 single point in our DFT code, with a search for lower electronic states, 14 runs (112 to 118 atoms): 121 to 977 s each on 16 vCPUs (AMD EPYC, AMD EPYC 9755, Intel Xeon).", "r²SCAN+rVV10 relaxation of a molecule in our DFT code, with the learned potential PET-MAD choosing the steps (6 atoms): 17 s on 8 vCPUs (AMD EPYC).", "r²SCAN+rVV10 single point of a molecule in our DFT code, with a search for lower electronic states (6 atoms): 16 s on 8 vCPUs (AMD EPYC).", "r²SCAN+rVV10 search for saddles and their ends in our DFT code, with the learned potential PET-MAD choosing the steps, 3 runs (118 atoms): 997 to 8,110 s each on 16 vCPUs (AMD EPYC, AMD EPYC 9755, Intel Xeon).", "search for the lowest product with the learned potential PET-MAD and D3(BJ) (118 atoms): 294 s on 16 vCPUs (AMD EPYC).", "rev-vdW-DF2 single point in our DFT code, with a search for lower electronic states, 2 runs (112 to 118 atoms): 107 to 268 s each on 16 vCPUs (AMD EPYC, AMD EPYC 9755).", "RPBE single point in our DFT code, with a search for lower electronic states, 2 runs (112 to 118 atoms): 62 to 227 s each on 16 vCPUs (AMD EPYC, AMD EPYC 9755).", "HSE06-D3(BJ) single point in our DFT code, with a search for lower electronic states (118 atoms): 38 s on one H100.", "rev-vdW-DF2 single point of a molecule in our DFT code, with a search for lower electronic states (6 atoms): 9 s on 8 vCPUs (AMD EPYC).", "RPBE single point of a molecule in our DFT code, with a search for lower electronic states (6 atoms): 6 s on 8 vCPUs (AMD EPYC).", "HSE06-D3(BJ) single point of a molecule in our DFT code, with a search for lower electronic states (6 atoms): 14 s on 8 vCPUs (AMD EPYC).", "HSE06-D3(BJ) single point in our DFT code, with a search for lower electronic states (112 atoms): 29 s on one H200.", "rev-vdW-DF2 single points on 3 structures in our DFT code, with a search for lower electronic states, 2 runs (118 atoms): 764 to 768 s each on 16 vCPUs (AMD EPYC 9755, Intel Xeon).", "RPBE single points on 3 structures in our DFT code, with a search for lower electronic states, 2 runs (118 atoms): 784 to 814 s each on 16 vCPUs (AMD EPYC 9755, Intel Xeon).", "HSE06-D3(BJ) single points on 3 structures in our DFT code, with a search for lower electronic states, 2 runs (118 atoms): 88 to 89 s each on one H100.", "r²SCAN+rVV10 force constants by finite differences in our DFT code, 7 runs (112 to 118 atoms): 475 to 9,520 s each on 16 vCPUs (AMD EPYC, AMD EPYC 9755, Intel Xeon).", "r²SCAN+rVV10 force constants by finite differences in our DFT code (6 atoms): 58 s on 8 vCPUs (AMD EPYC).", "search for paths from the adsorbed complex with the learned potential PET-MAD and D3(BJ) (118 atoms): 2,224 s on 8 vCPUs (AMD EPYC 9755).", "r²SCAN+rVV10 search for a saddle in our DFT code, with the learned potential PET-MAD choosing the steps (118 atoms): 2,866 s on 16 vCPUs (AMD EPYC 9755)."]}